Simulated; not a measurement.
{"formula": "TiFeRuSi", "space_group": "F-43m", "property": "point defect", "of": {"defect": "Fe vacancy"}, "method": {"name": "r²SCAN supercell at one k-point, searched from several starting structures in PBEsol, corrected for its size, and set against HSE06's band edges", "program": "VASP 6.6.1, with our DFT code for the band edges and the permittivity, and pydefect 0.10.1 for the correction"}, "notes": ["Charges from +2 to −2 were calculated, in a supercell of 64 atoms whose images lie 10.1 Å apart. There, at one mean-value k-point, away from Γ, VASP relaxed ten defect structures with PBEsol, and then, with r²SCAN, the best at each charge that the defect held. A relaxation stops, often at its first step in the second functional, once it is predicted to gain under 4 meV more in the first or 8 meV in the second, and that gain is counted. One that runs out of steps may have up to 50 meV left. The size correction (after Kumagai and Oba) uses a static permittivity of 52.", "HSE06 may make the gap of a non-magnetic compound of Fe far too wide, as it does pyrite's by over 1 eV, so levels may lie nearer one edge or both than is given. The edges' error also passes into the formation energies of charged states, and of those with a shallow or localised carrier.", "The remaining notes are on the crystal's structure and ground state.", "r²SCAN puts the magnetic metals Cr, Fe and Co too low in energy beside many of their compounds, so one that has been made can seem unstable, most of all where that element is among its competing phases.", "In an intermetallic compound, boride, carbide or silicide of a transition metal, the gap in r²SCAN can be too wide as well as too narrow."], "caution": "Some of these results are doubtful; see the notes after them.", "values": {"host_band_gap_eV": 1.37, "stable_charges": [-1, -2], "further_charges_may_be_stable": true, "transition_levels": [{"charges": "-1/-2", "above_valence_band_eV": null, "below_conduction_band_eV": null}], "formation_energy_with_fermi_level_at_valence_band_top_eV": {"-1": null, "-2": 1.71}, "formation_energy_with_fermi_level_in_mid_gap_eV": 0.33, "growth_for_these_energies": {"favours_the_defect": "most", "chemical_potentials_from_elements_at_0_K_eV": {"Fe": -0.16}, "in_equilibrium_with": ["the phases into which the crystal would decompose, in its place", "solid Fe₂TiSi from the Materials Project", "solid TiFeSi from the Materials Project"]}, "opposite_growth": {"chemical_potentials_from_elements_at_0_K_eV": {"Fe": 0.0}, "in_equilibrium_with": ["the phases into which the crystal would decompose, in its place", "elemental Fe"], "adds_to_formation_energy_eV": 0.15}}, "structure": {"cell": {"a": 5.821}, "sites": [["Ti", "4a", 0, 0, 0], ["Fe", "4c", 0.25, 0.25, 0.25], ["Ru", "4d", 0.75, 0.75, 0.75], ["Si", "4b", 0.5, 0.5, 0.5]], "relaxed_in": "r²SCAN", "starting_structure": "a calculated one from the Open Quantum Materials Database"}, "ground_state": {"method": "r²SCAN", "program": "our DFT code", "energy_above_hull_meV_per_atom": 39, "magnetic_order": "none"}, "notes_on_the_results": {"notes": ["Aligned by the mean electrostatic potential, HSE06's valence-band top lies 0.40 eV below r²SCAN's, and its conduction-band bottom 0.37 eV above r²SCAN's, whose gap is 0.61 eV with the supercell's settings. Unless it is said below, a deep level stays put while those edges move, so its depth changes by that edge's shift.", "The level (−1/−2) isn't settled: at a charge of −1, its hole might trap itself in so polar a crystal, and no distortion that would trap it was calculated. It isn't known whether the defect can turn positive.", "At a charge of −2, its 4 nearest Ti (at first 2.52 Å away) move about 0.15 Å inwards, its 4 nearest Si (at first 2.52 Å away) move by under 0.05 Å on average, and its 6 nearest Ru (at first 2.91 Å away) move about 0.05 Å outwards.", "These energies put the crystal 39 meV per atom above its competing phases of other formulas, so it is taken as level with them, which narrows the chemical potentials' range or fixes them.", "These further numbers aren't settled. A state at a charge of −1 isn't counted, since a carrier might trap itself more deeply. If it is counted, then by r²SCAN's own states, at 0, −1 and −2, (0/−1) lies 0.36 eV inside the valence band, and (−1/−2) lies 0.25 eV inside the valence band. A carrier in a wide orbital is counted from its band edge there, and moves with it from r²SCAN to HSE06. The energy of so spread a hole depends on the cell. At its one k-point, the perfect crystal's highest filled level lies 0.47 eV below the valence-band top.", "Whether a charge more positive than −1 is stable isn't known, since that turns on an energy that this method can't give.", "These numbers aren't settled, and are only for information. With the Fermi level at the valence-band top, the formation energy came out at 1.69 eV or less at a charge of 0 and 1.70 eV or less at −1. A bound isn't a run's energy, but that of the next charge with a weakly bound carrier added.", "With the Fermi level less than 0.52 eV below the conduction-band bottom its energy is below zero, so it would form until it had pushed the Fermi level back."], "on_the_method": {"known_error": "This sort of defect wasn't checked systematically, but donors' levels deeper than 0.1 eV were 0.4 eV from measured ones on average, and anion vacancies' 0.6 eV; formation energies were 0.5 eV off for Schottky and Frenkel pairs, nearly all in halides, and a like calculation of neutral oxygen vacancies was 0.8 eV off."}}, "run_times": {"this_property": ["Our DFT code, r²SCAN single point (4 atoms, 6×6×6 k-mesh): 5 s on 4 vCPUs (AMD EPYC).", "Our DFT code, HSE06 single point with band energies (4 atoms, 7×7×7 k-mesh, bands at 2 k-points): 20 s on 16 vCPUs (AMD EPYC).", "Our DFT code, r²SCAN single point with band energies (4 atoms, 7×7×7 k-mesh, bands at 4 k-points): 5 s on 4 vCPUs (AMD EPYC).", "Our DFT code, r²SCAN DFPT Γ-point phonons, permittivity and Born charges with their ground state (4 atoms, 9×9×9 k-mesh, further k-points of its own for the field's response): 31 s on 4 vCPUs (AMD EPYC).", "pydefect, finite-size charge corrections, 10 runs: 1 to 3 s each on 4 vCPUs, summing to 19 s.", "Its runs, timed or not, include those on the perfect crystal, and any on an element, but not those behind its hull of competing phases."]}}